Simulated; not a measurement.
{"formula": "TmH3", "space_group": "P-3c1", "property": "electronic permittivity and Born charges", "method": {"name": "HSE06 perturbation theory, with the ions held, on the structure from r²SCAN", "program": "our DFT code", "known_error": "In our tests of HSE06 on 19 crystals without moments, the electronic permittivity was typically 2% from the measured one, and at worst 35% too low, but no tested crystal had 4f in the core."}, "notes": ["HSE06, or a U, can also open a gap in a crystal that is really a metal, and an insulator's response then doesn't apply to it.", "The structure's stability wasn't tested in HSE06.", "The remaining notes are on the crystal's structure and ground state.", "Tm is calculated as trivalent, with its 4f electrons held in the core, so their moment and levels are left out. Its PAW file is pslibrary's, regenerated with an added f projector that was set by agreement with VASP.", "Tm's empty 4f level may really lie below the conduction band, and narrow the gap."], "caution": "Some of these results are doubtful; see the notes after them.", "structure": {"cell": {"a": 6.173, "c": 6.453}, "sites": [["Tm", "6f", 0.3376, 0, 0.25], ["H", "2a", 0, 0, 0.25], ["H", "4d", "1/3", "2/3", 0.1878], ["H", "12g", 0.0326, 0.3532, 0.9097]], "relaxed_in": "r²SCAN", "starting_structure": "a calculated one from the Materials Project"}, "values": {"electronic_permittivity": null, "refractive_index": null, "principal_refractive_indices": null, "birefringence": null, "reflectance_below_the_gap": null, "electronic_polarisability_Å3_per_formula_unit": null, "electronic_permittivity_tensor": null, "born_charges_e": null}, "ground_state": {"method": "r²SCAN", "program": "our DFT code", "energy_above_hull_meV_per_atom": 0, "magnetic_order_without_4f_moments": "none"}, "notes_on_the_results": {"notes": ["The numbers that follow are only as calculated, and are too unsure to count as results. In HSE06 the least direct gap is under our limit of 0.3 eV, below which the response to a field may not be converged.", "Electronic permittivity ε∞, with the ions held: 6.71 in the plane of a and b and 6.40 along c, with a mean of 6.61. Well below the gap and above the vibrations, the mean gives a refractive index of 2.571, and the birefringence is 0.062, with the lower index for a field along c.", "Born charges in e, as means over directions: Tm +3.28, H1 −1.02 (principal values −1.28, −1.28 and −0.48), H2 −1.02 (principal values −1.28, −1.28 and −0.50), H3 −1.13 (principal values −1.27, −1.17 and −0.95).", "The crystal has no gap in r²SCAN, and a separate run found one of 0.12 eV in HSE06.", "Where the gap without exact exchange is narrow or closed, as it is here, HSE06's electronic permittivity can be far off.", "The remaining notes are on the crystal's structure and ground state.", "The ground state's bands, in r²SCAN, touch or overlap only slightly, and that functional can close a real gap."]}, "run_times": {"this_property": ["Our DFT code, HSE06 single point (24 atoms, 48 k-points): 58 s on 16 vCPUs (AMD EPYC).", "Our DFT code, HSE06 DFPT permittivity and Born charges with their ground state (24 atoms, 48 k-points, 896-point k-mesh for the field's response in a reduced basis, 1,280-point k-mesh for the sum of the electric susceptibility, 2×2×2 k-mesh for the exact exchange in that response): 22 min on 32 vCPUs (AMD EPYC).", "Together these used 12 vCPU-hours."]}}